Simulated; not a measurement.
{"formula": "MgHgS2", "space_group": "P3m1", "property": "point defect", "of": {"defect": "S on Hg's site"}, "method": {"name": "HSE06 supercell at one k-point, with the atoms held where r²SCAN left them after a search in PBEsol, and corrected for its size", "program": "VASP 6.6.1, with our DFT code for the band gap and the permittivities, and pydefect 0.10.1 for the correction"}, "notes": ["Charges from +4 to −2 were calculated, in a supercell of 48 atoms whose images lie 10.6 Å apart. There, at one mean-value k-point, away from Γ, VASP relaxed 28 defect structures with PBEsol, and then, with r²SCAN, the best at each charge that the defect held. A relaxation stops, often at its first step in the second functional, once it is predicted to gain under 4 meV more in the first or 8 meV in the second, and that gain is counted. One that runs out of steps may have up to 50 meV left. The size correction (after Kumagai and Oba) uses a static permittivity of 10.0 to 12.1 by axis.", "Only the nearest neighbours are listed, so longer bonds may be left out."], "caution": "Some of these results are doubtful; see the notes after them.", "values": {"host_band_gap_eV": 1.73, "stable_charges": [2, 1, 0, -2], "transition_levels": [{"charges": "+2/+1", "above_valence_band_eV": 0.75, "below_conduction_band_eV": 0.97}, {"charges": "+1/0", "above_valence_band_eV": 0.91, "below_conduction_band_eV": 0.82}, {"charges": "0/-2", "above_valence_band_eV": 1.49, "below_conduction_band_eV": 0.24}]}, "structure": {"cell": {"a": 4.108, "c": 6.66}, "sites": [["Mg", "1a", 0, 0, 0], ["Hg", "1b", "1/3", "2/3", 0.4892], ["S", "1a", 0, 0, 0.6309], ["S", "1b", "1/3", "2/3", 0.105]], "relaxed_in": "r²SCAN", "starting_structure": "a calculated one from the Open Quantum Materials Database"}, "ground_state": {"method": "r²SCAN", "program": "our DFT code", "energy_above_hull_meV_per_atom": 40, "magnetic_order": "none"}, "notes_on_the_results": {"notes": ["VASP then ran HSE06 on six of the defect's structures and on the perfect cell, with the atoms held. Those are the states that were stable in r²SCAN or might become so, and the hybrid hasn't tested any other charge. The valence-band top is the perfect cell's highest level, moved by r²SCAN's step from its k-point to the true top, and the gap of 1.7 eV is HSE06's by our DFT code. These values leave out spin–orbit coupling, which narrows the ground state's gap by 0.03 eV.", "As the Fermi level rises through the gap, the defect's charge goes from +2 to +1, then 0, then −2. (+2/+1) lies 0.75 eV above the valence-band top and 0.97 eV below the conduction-band bottom. (+1/0) lies 0.91 eV above the valence-band top and 0.82 eV below the conduction-band bottom. (0/−2) lies 1.49 eV above the valence-band top and 0.24 eV below the conduction-band bottom. It takes more than one electron at once (negative U), and there the charge −1 lies 0.19 eV higher.", "Counting from the valence-band top, the study from r²SCAN's energies, in the same gap, has (+2/+1) at 0.60 eV; (+1/0) at 0.92 eV; (0/−2) at 1.44 eV.", "At a charge of +2, it has 3 S at 2.05 to 2.10 Å, where Hg had 4 S at 2.55 Å (of which 1 S is now 3.12 Å away), and lies 0.4 Å off the site. At a charge of +1, with one unpaired electron and 68% of the atoms' spin on two S, it has 2 S at 2.05 Å, where Hg had 4 S at 2.55 Å (of which 2 S are now 2.88 to 3.09 Å away), and lies 0.6 Å off the site. At a charge of 0, it has 2 S at 2.14 Å, where Hg had 4 S at 2.55 Å (of which 2 S are now 2.90 to 3.28 Å away), and lies 0.9 Å off the site. At a charge of −2, it has 1 S at 2.13 Å and 1 Mg at 2.40 Å, where Hg had 4 S at 2.55 Å (of which 3 S are now 2.89 to 3.50 Å away), and lies 1.6 Å off the site, and one S atom has moved 0.7 Å away from the defect's site.", "That near the conduction-band bottom, and at so high a charge, (0/−2) may not lie in the gap at all, given the error of the correction for the cell's size.", "The charge +1 is stable by only 0.08 eV, which is within this method's error, so it may not be stable at all.", "The remaining notes are on the crystal's structure and ground state.", "Another structure of this formula, one from Alexandria in space group Pna2_1, lies 5 meV per atom below the crystal.", "Without spin–orbit coupling, a narrow gap in r²SCAN of a compound of Sb, Te, Hg or Tl can be too wide as well as too narrow."], "on_the_method": {"known_error": "This sort of defect wasn't checked systematically, but donors' levels deeper than 0.1 eV were 0.3 eV from measured ones on average, and anion vacancies' 0.5 eV."}}, "run_times": {"this_property": ["Our DFT code, r²SCAN single point (4 atoms, 144 k-points): 5 s on 4 vCPUs (Intel Xeon).", "Our DFT code, HSE06 single point (4 atoms, 196 k-points): 22 s on 16 vCPUs (Intel Xeon).", "Our DFT code, r²SCAN single point with band energies (4 atoms, 240 k-points, bands at 4 k-points): 5 s on 4 vCPUs (Intel Xeon).", "Our DFT code, r²SCAN DFPT Γ-point phonons, permittivity and Born charges with their ground state (4 atoms, 288 k-points, 1,125-point k-mesh for the density and further k-points of its own for the field's response): 25 s on 16 vCPUs (AMD EPYC).", "pydefect, finite-size charge corrections, 33 runs: 2 to 3 s each on 4 vCPUs, summing to 70 s.", "Its runs, timed or not, include those on the perfect crystal, and the semilocal search for the defect's structures."]}}